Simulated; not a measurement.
{"formula": "NbPdSi", "space_group": "Pnma", "property": "orbital make-up of the electronic states", "method": {"name": "r²SCAN, with Löwdin's projections of the states", "program": "our DFT code", "known_error": "In our tests on 61 crystals, our DFT code and VASP agreed within 0.05 eV on a centre and 1 point on a share nine times in ten, but another choice of orbitals often changes a share by 10 to 60% of itself, and typically moves a centre by 0.1 eV, or by 0.3 for an early metal's d and 0.7 for a metal's p."}, "notes": ["Our DFT code projects the states on free atoms' orbitals, made orthogonal by Löwdin's method, and our own script averages over energy, so counts and shares are approximate.", "A shell's centre is the mean energy of the middle 80% of its filled states, over all its element's atoms, and its marks are the means around their 10% and 90% points. Its count includes its share of the bonds, so a formally empty shell has one too.", "Energies are from the Fermi level, and states are counted down to −12 eV, or −17 for Nb 4d and Si 3p. A shell may have gaps between its marks, so its centre is a mean and needn't be a level. Weight in a distant band can pull a mark far out, and the centre too.", "Densities of states are of both spins, and are converged to about 5%, except beside narrow peaks and in dips. Those at the Fermi level are averaged over about 0.1 eV, so beside a steep edge they take in its tail.", "The rest of the states lies in shells that aren't named, such as most elements' outer s, or in no orbital, as between the atoms. Most metals' empty p shells aren't projected on, so their neighbours' counts and shares take in part of that weight."], "structure": {"cell": {"a": 6.462, "b": 3.754, "c": 7.449}, "sites": [["Nb", "4c", 0.0275, 0.25, 0.1637], ["Pd", "4c", 0.1479, 0.25, 0.5625], ["Si", "4c", 0.2692, 0.25, 0.8697]], "relaxed_in": "r²SCAN", "starting_structure": "a calculated one from the Materials Project"}, "values": {"filled_shells": {"Nb 4d": {"electrons_per_atom": 4.3, "centre_eV": -2.55, "lower_mark_eV": -6.5, "upper_mark_eV": -0.5}, "Pd 4d": {"electrons_per_atom": 9.2, "centre_eV": -4.44, "lower_mark_eV": -6.2, "upper_mark_eV": -2.2}, "Si 3p": {"electrons_per_atom": 2.9, "centre_eV": -4.06, "lower_mark_eV": -6.4, "upper_mark_eV": -1.3}}, "states_at_the_fermi_level_per_eV_per_atom": 0.55, "mean_states_per_eV_per_atom_in_ranges_from_the_fermi_level": {"−1.5 to 0 eV": 0.56, "−0.3 to 0 eV": 0.52, "0 to 0.3 eV": 0.55, "0 to 1.5 eV": 0.59}, "shares_at_the_fermi_level_percent": {"Nb 4d": 60, "Pd 4d": 22, "Si 3p": 13, "the rest": 5}, "states_at_the_fermi_level_per_eV_per_atom_of_its_element": {"Nb 4d": 0.99, "Pd 4d": 0.36, "Si 3p": 0.22}}, "ground_state": {"method": "r²SCAN", "program": "our DFT code", "energy_above_hull_meV_per_atom": 0, "magnetic_order": "none"}, "notes_on_the_results": {"notes": ["Within 1.5 eV of the Fermi level the density of states, per eV and atom and averaged over about 0.1 eV, is highest (1.03) at −1.35 eV. Within 1.5 eV of the Fermi level it is lowest (0.16) at −0.70 eV."]}, "run_times": {"this_property": ["Our DFT code, r²SCAN single point with density of states (12 atoms, 300 k-points, 1,620-point k-mesh for the density of states): 17 s on 16 vCPUs (AMD EPYC)."]}}